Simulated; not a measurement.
{"formula": "Sr3Ir2Ge3", "space_group": "Cmcm", "property": "relaxed structure and formation energy", "method": {"name": "r²SCAN", "program": "dft", "known_error": "On alloys and other crystals with few anions or none in our tests, it missed measured formation enthalpies by 0.05 eV per atom and volumes by 1.5% on average. Its competing phases and elements may have used any of our builds. Put on one zero, their energies agreed within 0.13 meV per atom in nine of ten, but about one magnetic run in fifty ended in another state."}, "notes": ["A learned potential took the relaxation's first steps, and DFT finished it. No distortion of lower symmetry was looked for, except any that an order of spins or orbitals brings, so the crystal may be unstable against one.", "The values with spin–orbit coupling rest on a further run, with no atom moved. All the others leave it out.", "The hull is built from a list of measured and predicted phases of these elements, in the same method. Most of those were relaxed by a learned potential and then loosely by DFT, which in a few left the potential's cell as it was.", "In our tests the cohesive energies of 22 transition metals missed by 0.4 eV per atom on average, and a compound carries its elements' errors in proportion.", "The states at the Fermi level are averaged over about 0.1 eV.", "A label such as Sr1 counts that element's sites, in the structure's order.", "The formation energy is relative to fcc Sr (ferromagnetic in r²SCAN, unlike the real metal; the moments lower that metal by about 8 meV per Sr atom), fcc Ir and diamond Ge.", "Our list of phases has no other structure of this formula, so none was compared."], "structure": {"cell": {"a": 4.402, "b": 11.515, "c": 15.083}, "sites": [["Sr", "4c", 0, 0.1362, 0.25], ["Sr", "8f", 0, 0.4317, 0.1074], ["Ir", "8f", 0, 0.2807, 0.6038], ["Ge", "4c", 0, 0.8307, 0.25], ["Ge", "8f", 0, 0.1627, 0.0408]], "relaxed_in": "r²SCAN", "before_relaxation": {"source": "a calculated one from the Alexandria database", "space_group": "Cmcm", "cell": {"a": 4.434, "b": 11.548, "c": 15.191}, "sites": [["Sr", "4c", 0, 0.1356, 0.25], ["Sr", "8f", 0, 0.4307, 0.1081], ["Ir", "8f", 0, 0.2819, 0.6037], ["Ge", "4c", 0, 0.8309, 0.25], ["Ge", "8f", 0, 0.1599, 0.0398]]}}, "values": {"formation_energy_eV_per_atom": -0.631, "energy_above_hull_meV_per_atom": 67, "cohesive_energy_eV_per_atom": 4.54, "band_gap_eV": 0.0, "states_at_fermi_level_per_eV_per_atom": 0.49, "unenhanced_sommerfeld_coefficient_mJ_per_K2_per_mol_of_atoms": 1.17, "density_g_per_cm3": 7.52, "volume_Å3_per_atom": 23.89, "magnetic_order": "none", "formation_energy_with_spin_orbit_eV_per_atom": -0.625, "band_gap_with_spin_orbit_eV": 0.0, "states_at_fermi_level_with_spin_orbit_per_eV_per_atom": 0.49, "dimensions_of_bonding": 3, "is_polar": false, "nearest_neighbours_Å": {"Ir–Ge": 2.48, "Sr–Ge": 3.14}, "neighbours": {"Sr1": "5 Ge (2 at 3.14, 2 at 3.17 and 1 at 3.52 Å), 4 Ir at 3.26 Å and 4 Sr at 3.87 Å", "Sr2": "7 Ge at 3.26 to 3.60 Å, 4 Ir (2 at 3.29, 1 at 3.31 and 1 at 3.63 Å) and 3 Sr (1 at 3.60 and 2 at 3.87 Å)", "Ir": "4 Ge (2 at 2.48, 1 at 2.55 and 1 at 2.57 Å) and 5 Sr (2 at 3.26, 2 at 3.29 and 1 at 3.31 Å)", "Ge1": "2 Ir at 2.55 Å (120° apart) and 7 Sr (2 at 3.14, 4 at 3.29 and 1 at 3.52 Å)", "Ge2": "3 Ir (2 at 2.48 and 1 at 2.57 Å), 6 Sr at 3.17 to 3.60 Å and 2 Ge at 3.22 Å"}, "shortest_distances_of_other_pairs_Å": {"Ir–Ir": 3.89}, "lowest_mixture_of_other_formulas": [{"formula": "Sr3Ir4Ge4", "space_group": "I-43m", "share_of_atoms": 0.688, "formation_energy_eV_per_atom": -0.707, "structure_is_by_analogy": true}, {"formula": "Sr2Ge", "space_group": "Pnma", "share_of_atoms": 0.188, "formation_energy_eV_per_atom": -0.649, "structure_is_from": "the Materials Project"}, {"formula": "SrGe", "space_group": "Cmcm", "share_of_atoms": 0.125, "formation_energy_eV_per_atom": -0.721, "structure_is_from": "the Materials Project"}], "energy_above_that_mixture_meV_per_atom": 67}, "notes_on_the_results": {"notes": ["No lower state came from starting with parallel or opposed spins."]}, "run_times": {"relaxation_and_ground_state": ["The learned potential PET-MAD, first guess at the structure, which DFT may not use (16 atoms): 10 s on 4 vCPUs (Intel Xeon).", "r²SCAN single point, 2 runs (16 atoms): 18 s (96 k-points, light settings) and 33 s (24 k-points, spin-polarised) on 4 vCPUs.", "r²SCAN single point, 8 runs: from 11 s (16 atoms, 96 k-points, spin-polarised, light settings) to 25 s (32 atoms, 48 k-points, spin-polarised, light settings) on 16 vCPUs (AMD EPYC), summing to 2.2 min.", "r²SCAN relaxation (16 atoms, 120 k-points, 5 steps): 15 s on 16 vCPUs (AMD EPYC).", "r²SCAN single point with band energies (16 atoms, 180 k-points, bands at 130 k-points): 28 s on 16 vCPUs (AMD EPYC).", "r²SCAN single point with density of states (16 atoms, 54 k-points, 432-point k-mesh for the density of states): 18 s on 16 vCPUs (AMD EPYC).", "r²SCAN+SOC single point with density of states (16 atoms, 54 k-points, 432-point k-mesh for the density of states): 54 s on 16 vCPUs (AMD EPYC).", "Together these used 70 vCPU-minutes."]}}